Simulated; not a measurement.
{"formula": "La4SnCSb", "space_group": "Cmcm", "property": "Bader charges", "method": {"name": "r²SCAN, with Bader's analysis of the density", "program": "our DFT code", "known_error": "In our tests on over 100 crystals, our DFT code's and VASP's mean charges of an element differed by 0.01 e in the median, and by about 0.3 e at most, in perchlorates, where our DFT code's match a calculation with all the electrons."}, "notes": ["Sites are numbered by element in the order of the structure's list, and are given only where an element's atoms differ by 0.05 e or more.", "A Bader charge is not an oxidation state: in a salt it's usually smaller, and in an alloy it also counts how the atoms share the space.", "Our own script averages the atoms' charges, and gives any maximum of the density on a bond between two like atoms of a non-metal or metalloid to those atoms.", "Electrons between the atoms, as in an electride, count as an atom's unless the density has a maximum there.", "The values leave out spin–orbit coupling."], "caution": "The crystal's structure or ground state is in some doubt; see the notes after the results.", "values": {"mean_charges_e": {"La": 1.44, "Sn": -1.99, "C": -1.94, "Sb": -1.82}, "charges_of_unlike_sites_e": {"La1": 1.41, "La2": 1.54, "La3": 1.41}, "mean_basin_volumes_Å3": {"La": 25.5, "Sn": 50.0, "C": 17.8, "Sb": 49.2}}, "structure": {"cell": {"a": 7.157, "b": 17.133, "c": 7.15}, "sites": [["La", "4c", 0, 0.0788, 0.25], ["La", "4c", 0, 0.413, 0.25], ["La", "8d", 0.25, 0.25, 0], ["Sn", "4c", 0, 0.8896, 0.25], ["C", "4c", 0, 0.2719, 0.25], ["Sb", "4c", 0, 0.612, 0.25]], "relaxed_in": "r²SCAN", "starting_structure": "a calculated one from the Alexandria database"}, "ground_state": {"method": "r²SCAN", "program": "our DFT code", "energy_above_hull_meV_per_atom": 54, "magnetic_order": "ferromagnetic"}, "notes_on_the_results": {"notes": ["The remaining notes are on the crystal's structure and ground state.", "DFT often gives a metal weak moments that the real one lacks, so this one's may not be real."]}, "run_times": {"this_property": ["Our DFT code, r²SCAN single point with Bader charges (14 atoms, 200 k-points, spin-polarised): 79 s on 16 vCPUs (Intel Xeon)."]}}